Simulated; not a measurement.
{"formula": "Sc2W3Si4", "space_group": "P2_1/c", "property": "optical response and colour of a metal", "method": {"name": "r²SCAN", "program": "dft", "known_error": "In our tests on 21 metals, its reflectance near 633 nm missed the measured one by 4 percentage points in the median, but by 19 to 28 in copper, TiN and AuAl₂, and in an earlier test by 38 in VN."}, "notes": ["The spectrum is that of independent particles, without local fields or spin–orbit coupling. The free electrons' damping isn't calculated, but taken as 0.1 eV. The transitions between bands are smeared by 0.1 eV, and their lifetimes, which would smooth peaks and dips, are left out.", "A reflectance is a flat surface's at normal incidence, and the colour is that of its mirror reflection in daylight. They and ε are means over polarisations. The film is free-standing and has that mean ε, and the sunlight is AM1.5G. The sphere is far smaller than the wavelength, and a value for a range is a mean over photon energy.", "The lowest plasmon is taken as the first energy at which ε₁ rises through zero with an ε₂ under 2, or under 5 if that zero is sharp. The strongest peak of energy loss can lie far higher. Over 8 eV ε₁ often grazes zero, so the plasmon can be many eV wide, and another zero could have counted. Its energy hasn't been tested against measurement."], "caution": "The crystal's structure or ground state is in some doubt; see the notes after the results.", "values": {"unscreened_plasma_energy_of_free_electrons_eV": 1.89, "least_unscreened_plasma_energy_over_polarisations_eV": 1.78, "polarisation_of_plasmon_and_onset": "in the direction in which the crystal conducts best", "lowest_plasmon_eV": 20.14, "interband_onset_eV": null, "reflectance_percent": {"450 nm": 47, "550 nm": 48, "633 nm": 53, "650 nm": 53}, "permittivity_at_633_nm": {"ε1": 2.6, "ε2": 21}, "interband_ε2": {"0.5 eV": 82, "0.75 eV": 42, "1 eV": 32, "1.25 eV": 29, "1.5 eV": 26, "2 eV": 20, "3 eV": 15, "5 eV": 9.9}, "colour_CIELAB": {"L*": 75, "a*": 2, "b*": 2, "C*": 3}, "sunlight_absorbed_by_an_opaque_piece_percent": 46, "daylight_through_a_10_nm_film_percent": 25, "width_of_hyperbolic_range_eV": 0.0, "absorption_of_a_small_sphere_in_water_um2_per_um3": {"400 to 700 nm": 13, "700 to 1350 nm": 4.7}, "mean_interband_ε2_from_800_to_2500_nm": 37}, "structure": {"cell": {"a": 6.671, "b": 6.749, "c": 6.551, "beta": 108.74}, "sites": [["Sc", "4e", 0.3094, 0.1705, 0.439], ["W", "2a", 0, 0, 0], ["W", "4e", 0.2525, 0.6636, 0.2532], ["Si", "4e", 0.0027, 0.1312, 0.6284], ["Si", "4e", 0.4152, 0.5396, 0.6404]], "relaxed_in": "r²SCAN", "starting_structure": "a calculated one from the Alexandria database"}, "ground_state": {"method": "r²SCAN", "program": "dft", "energy_above_hull_meV_per_atom": 12, "magnetic_order": "none"}, "notes_on_the_results": {"notes": ["The free electrons' plasma energy is 1.89 eV (2.0 along b, 1.9 at 37° from a and 1.8 at 18° from c). The plasmon is given for light polarised in the direction in which the crystal conducts best. That polarisation's ε₁ first rises through zero at 0.18 eV, but with an ε₂ of 156 that is too damped to count as a plasmon. The lowest zero that is sharp, or has little loss, is the plasmon at 20.14 eV.", "For light polarised in the direction in which the crystal conducts best, the ε₂ of the transitions between bands is already over 1 at 0.3 eV, the lowest energy that is looked at, so no onset is given. A clear window, in which it stays under 1 just above the plasmon, is looked for only where the plasmon lies under 5 eV.", "At 633 nm, depending on the polarisation, the reflectance runs from 51 to 55%, a contrast of 4 points.", "The absorption of a small sphere of it in water has no strong, clear peak between 0.5 and 5 eV, but rises to 43 μm² per μm³ by 5 eV. The sphere's plasmon needs ε₁ near −3.5 and a small ε₂.", "From 6.56 eV to 7.34 eV, ε₁ is negative for one polarisation and positive for another, and that is the widest of several such stretches. But to count as hyperbolic it has to be larger in size than ε₂ in both, and no such range is 0.05 eV wide. Within that stretch it comes nearest at 7.08 eV, where ε is −1.4 + 9.6i at 8° from a and 1.3 + 9.6i nearly perpendicular to the ab plane.", "The remaining notes are on the crystal's structure and ground state.", "The crystal lies 12 meV per atom above another structure of this formula, one from the Materials Project in space group Pnma."]}, "run_times": {"this_property": ["r²SCAN single point with independent-particle optics (18 atoms, 240 k-points, 120-point k-mesh for the optics, 216 bands, k·p interpolation between the k-points): 89 s on 16 vCPUs (AMD EPYC)."]}}